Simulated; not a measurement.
{"reaction": "AsH2(hmds) → AsH + SiMe3(NHSiMe3)", "what": "Reductive elimination of H–hmds from (bis(trimethylsilyl)amino)arsine, in the gas", "ligands": {"hmds": "bis(trimethylsilyl)amido"}, "about": "Each species is calculated as one uncharged molecule in vacuum, in its lowest form found, whatever its form in a real solid, liquid or vapour. Molecules are chosen to fill series, and some have never been made.", "series": ["Reductive elimination of H–hmds from MH2(hmds), in the gas", "Reductive elimination of H–X from AsH2X, in the gas"], "method": {"program": "The DFT code, in Gaussian basis sets, with all electrons and scalar relativity (X2C).", "structures": "Shapes, conformers and spins were searched with the learned potential OrbMol-v2. The lowest few of each spin were then relaxed in PBE0-D3(BJ), which also gave the harmonic vibrations. That used x2c-TZVPPall on C and H, and the energies' basis on other atoms.", "energies": "Single points on those structures, each with a search for lower electronic states, in x2c-TZVPPall (quadruple zeta from K on) with added diffuse functions, and with no counterpoise correction. Open shells are unrestricted, and so is a singlet where that lowers it. Each species has the spin that is lowest in ωB97M-V, which is the main method. ωB97M(2) is a double hybrid.", "CCSD(T)": "On restricted Hartree–Fock orbitals, in x2c-TZVPPall, plus MP2's change on going to x2c-QZVPPall with added diffuse functions. Hf to Hg instead have cc-pwCVTZ-PP and cc-pwCVQZ-PP, with core potentials. The valence is correlated, with any shells just under it, and the rest is frozen. It isn't extrapolated to a complete basis.", "thermal_terms": "An ideal gas at 1 bar, of rigid rotors with PBE0-D3(BJ)'s unscaled harmonic vibrations. The entropy of modes under about 100 cm⁻¹ is damped by Grimme's formula. Only one conformer counts, so entropies and free energies of floppy molecules are rough. All the methods share these terms, and the spin–orbit shift.", "charges_and_bond_orders": "Intrinsic charges and spin populations come from the DFT code's own form of intrinsic atomic orbitals, and bond orders are Wiberg–Mayer indices in similar orbitals.", "spin_orbit_coupling": "Only degenerate radicals' first-order lowering is counted, from their PBE0 orbitals, or for a free atom from the DFT code's built-in PBE atom."}, "check_against_measurements": "This reaction counts as unchecked, as the check had too few cases like it. On 16 measured enthalpies of reductive elimination (of H2, CH4, SiH4 or a halogen, mostly from groups 13 and 14), ωB97M-V is off by a mean of 11 kJ/mol (3.7%), and passes the marks that were set beforehand.", "check_of_the_search": "Of 139 random reactions that were searched again, with 2.5 times the effort and other random starts, 0 of 263 species and 2 of 32 saddles came out over 4 kJ/mol lower. The largest fall in a barrier was 41 kJ/mol (13%). The reaction enthalpies moved by a mean of 0.1 kJ/mol (0.04%). That leaves out 1 whose repeat hadn't ended.", "products_less_reactants": {"enthalpy_at_298_K_kJ_per_mol": {"ωB97M-V": 116.6, "PBE0-D3(BJ)": 121.2, "r²SCAN-D4": 115.1, "ωB97M(2)": 125.9, "CCSD(T)": 117.6}, "agreement": "The 5 values agree on its sign. They span 11 kJ/mol, or 9% of ωB97M-V's.", "its_parts_kJ_per_mol": {"ωB97M-V electronic energy": 118.0, "spin–orbit shift": -0.7, "PBE0-D3(BJ) zero-point energy": -5.8, "heating to 298 K": 5.1}, "PBE0-D3(BJ)_entropy_at_298_K_J_per_mol_K": 167, "ωB97M-V_Gibbs_energy_at_1_bar_kJ_per_mol": {"298 K": 67, "500 K": 33, "700 K": 0}, "D3(BJ)_dispersion's_part_of_PBE0's_value_kJ_per_mol": 20.1}, "barrier": {"path": "One step, in the reactant's spin, in which a hydrogen moves from the centre to the ligand, which leaves. No other mechanism was searched, and one may be faster. No saddle in the product's spin was searched, nor the crossing to it, so the real rate may be higher or lower by powers of ten.", "search": "It's the lowest found in 32 tries with the learned potential OrbMol-v2, refined in PBE0-D3(BJ). Only the potential's own saddle, which lies close by, was followed downhill to both sides.", "check_against_measurements": "This reaction counts as unchecked, as the check had too few cases like it. A check on 9 measured activation energies (of β-hydride elimination from alkyls of B, Al and Ga, and of the decay of SiH4, Si2H6 and GeH4) missed its marks, as only 5 gave a saddle in PBE0. With ωB97M-V added for such saddles, 9 of the same cases give one, and ωB97M-V is off by a mean of 10 kJ/mol (6.3%), and most on Si2H6, whose saddle lies under its products. Its changes between like molecules are 83% off, and too few are clear for a verdict.", "notes": ["The saddle is a singlet, and leads to products of that spin or to their complex. Reaching the triplet product needs a change of spin, and a saddle in that spin may lie lower."], "from_the_separate_reactants_to_the_saddle_without_tunnelling": {"enthalpy_at_298_K_kJ_per_mol": {"ωB97M-V": 186.1, "PBE0-D3(BJ)": 177.0, "r²SCAN-D4": 170.4, "ωB97M(2)": 184.3, "CCSD(T)": 179.6}, "agreement": "The 5 values agree on its sign. They span 16 kJ/mol, or 8% of ωB97M-V's.", "its_parts_kJ_per_mol": {"ωB97M-V electronic energy": 193.0, "spin–orbit shift": 0.0, "PBE0-D3(BJ) zero-point energy": -7.2, "heating to 298 K": 0.3}, "PBE0-D3(BJ)_entropy_at_298_K_J_per_mol_K": 4, "ωB97M-V_Gibbs_energy_at_1_bar_kJ_per_mol": {"298 K": 185, "500 K": 185, "700 K": 186}, "D3(BJ)_dispersion's_part_of_PBE0's_value_kJ_per_mol": -0.7}, "saddle_in_PBE0-D3(BJ)": {"imaginary_wavenumber_cm⁻¹": 1497, "breaking": [{"bond": "As–H", "length_Å": 1.632, "order": 0.62}, {"bond": "As–N", "length_Å": 2.081, "order": 0.85}], "forming": [{"bond": "N–H", "length_Å": 1.383, "order": 0.32}], "moving_hydrogen's_intrinsic_charge_e": 0.2, "centre's_intrinsic_charge_e": -0.01, "atoms_Å": "As 0.000 0.000 0.000; H -0.075 1.181 -0.957; H 0.388 0.985 1.241; C -3.182 -0.749 2.235; Si -1.538 -0.022 2.747; C -0.281 -1.390 2.968; C -1.688 0.866 4.386; N -0.968 1.075 1.495; Si -1.789 2.516 0.910; C -2.983 2.082 -0.462; C -2.763 3.308 2.298; C -0.515 3.756 0.330; H -3.110 -1.193 1.239; H -3.966 0.011 2.211; H -3.498 -1.531 2.930; H -0.578 -1.998 3.826; H 0.717 -0.996 3.169; H -0.216 -2.051 2.102; H -1.847 0.127 5.175; H -2.518 1.571 4.420; H -0.769 1.409 4.620; H -3.753 1.397 -0.101; H -2.486 1.610 -1.310; H -3.481 2.984 -0.825; H -3.209 4.232 1.918; H -2.131 3.569 3.148; H -3.577 2.675 2.654; H 0.086 3.392 -0.503; H 0.162 4.016 1.147; H -1.017 4.671 0.007"}}, "rates": {"method": "Transition-state theory for this one path, with no tunnelling or recrossing. It's capped where the step or its reverse would outrun the collisions of hard spheres 5 Å across. No saddle in the product's spin was searched, nor the crossing to it, so the real rate may be higher or lower by powers of ten. It's the forward rate alone, in the high-pressure limit, so a small molecule at a reactor's pressure can be far slower, and a surface far faster. The rates aren't checked against measurements, and an error of 10 kJ/mol changes one 8-fold at 300 °C. The methods share their entropies, whose error can be tenfold too, and isn't in the spread.", "200 °C": {"log10_of_the_rate_per_s": {"ωB97M-V": -7.4, "PBE0-D3(BJ)": -6.4, "r²SCAN-D4": -5.7, "ωB97M(2)": -7.2, "CCSD(T)": -6.7}, "spread_across_methods_in_powers_of_ten": 1.7, "in_ωB97M-V": {"set_by": "the saddle", "ΔH_kJ_per_mol": 186, "log10_of_the_prefactor_of_exp(−ΔH/RT)_per_s": 13.1}}, "300 °C": {"log10_of_the_rate_per_s": {"ωB97M-V": -3.8, "PBE0-D3(BJ)": -3.0, "r²SCAN-D4": -2.4, "ωB97M(2)": -3.6, "CCSD(T)": -3.2}, "spread_across_methods_in_powers_of_ten": 1.4, "in_ωB97M-V": {"set_by": "the saddle", "ΔH_kJ_per_mol": 185, "log10_of_the_prefactor_of_exp(−ΔH/RT)_per_s": 13.1}}, "400 °C": {"log10_of_the_rate_per_s": {"ωB97M-V": -1.3, "PBE0-D3(BJ)": -0.5, "r²SCAN-D4": 0.0, "ωB97M(2)": -1.1, "CCSD(T)": -0.8}, "spread_across_methods_in_powers_of_ten": 1.2, "in_ωB97M-V": {"set_by": "the saddle", "ΔH_kJ_per_mol": 185, "log10_of_the_prefactor_of_exp(−ΔH/RT)_per_s": 13.1}}}, "species": [{"species": "AsH2(hmds)", "name": "(bis(trimethylsilyl)amino)arsine", "formula": "C6H20AsNSi2", "spin": "singlet", "starts_relaxed": {"by the learned potential": 32, "by DFT, until clearly higher": 2}, "in_PBE0-D3(BJ)": {"bonds_to_the_centre": [{"ligand": "H", "count": 2, "distances_Å": {"As–H": 1.527}, "bond_order": 0.95, "relaxed_force_constant_N_per_m": 263, "ligand's_intrinsic_charge_e": -0.04}, {"ligand": "hmds", "count": 1, "distances_Å": {"As–N": 1.86}, "bond_order": 0.92, "relaxed_force_constant_N_per_m": 302, "ligand's_intrinsic_charge_e": -0.29}], "angles_degrees": {"H–As–H": [91], "H–As–N": [98]}, "centre's_charge_e": {"intrinsic": 0.39, "Bader": 1.07}, "dipole_moment_D": 0.34, "highest_filled_level_eV": -6.85, "orbital_gap_eV": 6.48, "zero_point_energy_kJ_per_mol": 643.6, "entropy_at_298_K_J_per_mol_K": 561, "strongest_harmonic_infrared_bands_[cm⁻¹,km/mol]": [[846, 151], [858, 153], [902, 417], [994, 394], [1272, 162]], "atoms_Å": "As 0.000 0.000 0.000; H -0.678 0.575 -1.242; H 0.988 1.168 0.019; C -1.004 -2.176 2.205; Si -1.754 -0.485 2.485; C -1.250 0.083 4.200; C -3.615 -0.674 2.407; N -1.187 0.646 1.277; Si -1.428 2.377 1.369; C -1.576 3.127 -0.339; C -3.015 2.782 2.280; C 0.007 3.173 2.271; H 0.086 -2.169 2.271; H -1.275 -2.600 1.236; H -1.382 -2.849 2.980; H -1.607 -0.624 4.953; H -1.650 1.065 4.455; H -0.162 0.136 4.279; H -3.944 -1.445 3.109; H -3.926 -0.979 1.405; H -4.140 0.248 2.655; H -2.337 2.616 -0.932; H -0.639 3.102 -0.896; H -1.876 4.174 -0.239; H -3.100 3.869 2.358; H -3.056 2.378 3.292; H -3.888 2.420 1.732; H 0.959 2.940 1.788; H 0.061 2.821 3.304; H -0.097 4.261 2.290"}}, {"species": "AsH", "name": "arsenic monohydride", "formula": "HAs", "spin": "triplet", "⟨S²⟩_in_ωB97M-V": 2.004, "spins_tried": ["singlet", "triplet"], "starts_relaxed": {"by the learned potential": 18, "by DFT, until clearly higher": 2}, "in_PBE0-D3(BJ)": {"bonds_to_the_centre": [{"ligand": "H", "count": 1, "distances_Å": {"As–H": 1.528}, "bond_order": 1.0, "relaxed_force_constant_N_per_m": 274, "ligand's_intrinsic_charge_e": -0.01}], "centre's_charge_e": {"intrinsic": 0.01, "Bader": 0.28}, "centre's_intrinsic_spin_population": 2.05, "dipole_moment_D": 0.14, "highest_filled_level_eV": -6.99, "orbital_gap_eV": 4.14, "zero_point_energy_kJ_per_mol": 12.9, "entropy_at_298_K_J_per_mol_K": 208, "strongest_harmonic_infrared_bands_[cm⁻¹,km/mol]": [[2162, 119]], "atoms_Å": "As 0.000 0.000 0.000; H -1.428 -0.419 0.349"}}, {"species": "SiMe3(NHSiMe3)", "name": "hexamethyldisilazane", "formula": "C6H19NSi2", "smiles": "C[Si](C)(C)N[Si](C)(C)C", "spin": "singlet"}], "run_times": ["search over shapes, conformers and spins, with the learned potential OrbMol-v2, 3 runs (2 to 30 atoms): 13 to 99 s each on 4 vCPUs (AMD EPYC, Intel Xeon).", "PBE0-D3(BJ) relaxations and vibrations, in the DFT code, 2 runs (28 to 30 atoms): 81 to 314 s each on 16 vCPUs (AMD EPYC, Intel Xeon).", "single points in four functionals, with PBE0's charges and bond orders, in the DFT code, 3 runs (28 to 30 atoms): 120 to 243 s each on 16 vCPUs (AMD EPYC).", "PBE0-D3(BJ) relaxations and vibrations, in the DFT code (2 atoms): 11 s on 4 vCPUs (AMD EPYC).", "single points in four functionals, with PBE0's charges and bond orders, in the DFT code (2 atoms): 10 s on 4 vCPUs (AMD EPYC).", "CCSD(T) in a triple-zeta basis, and MP2 in a quadruple-zeta one, in the DFT code, 2 runs (30 atoms): 40 to 44 s each on one H200.", "CCSD(T) in a triple-zeta basis, and MP2 in a quadruple-zeta one, in the DFT code (2 atoms): 4 s on 4 vCPUs (AMD EPYC).", "CCSD(T) in a triple-zeta basis, and MP2 in a quadruple-zeta one, in the DFT code (28 atoms): 26 s on one H100.", "search for the saddle point, with the learned potential OrbMol-v2 (30 atoms): 924 s on 4 vCPUs (AMD EPYC).", "PBE0-D3(BJ) saddle search and vibrations, in the DFT code (30 atoms): 167 s on 16 vCPUs (AMD EPYC)."]}